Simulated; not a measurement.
{"formula": "ScUF6", "space_group": "Fm-3m", "property": "band gap", "method": {"name": "HSE06, without phonons or spin–orbit coupling", "program": "dft", "known_error": "We have no test on such magnets, and in our tests on four magnetic dioxides of actinides HSE06 missed the measured gap by 0.3 eV on average."}, "notes": ["The least direct gap is taken within one spin.", "Spin–orbit coupling, which is left out, splits a partly filled f shell, and may change this gap markedly.", "The remaining notes are on the crystal's structure and ground state.", "The ground state's moments on uranium are the spins alone, without the orbital moments that spin–orbit coupling brings. The real moments on uranium, and their order, may be quite different, or they may vanish.", "r²SCAN+U can choose the wrong magnetic order, or give one to a crystal that really has none."], "caution": "The crystal's structure or ground state is in some doubt; see the notes after the results.", "structure": {"cell": {"a": 8.7}, "sites": [["Sc", "4a", 0, 0, 0], ["U", "4b", 0.5, 0.5, 0.5], ["F", "24e", 0.2321, 0, 0]], "relaxed_in": "r²SCAN+U (U = 1 eV on uranium)", "starting_structure": "a calculated one from the Alexandria database"}, "values": {"band_gap_eV": 2.51, "gap_type": "indirect, but nearly direct", "valence_top_at": "L", "conduction_bottom_at": "Γ", "least_direct_gap_eV": 2.53, "least_direct_gap_at": "Γ", "band_gap_with_spin_orbit_eV": null, "sizes_of_the_largest_moments_within_atomic_spheres_μB": {"U": 2.5}}, "ground_state": {"method": "r²SCAN+U", "program": "dft", "energy_above_hull_meV_per_atom": 91, "band_gap_eV": 1.84, "band_gap_with_spin_orbit_eV": 1.55, "magnetic_order": "ferromagnetic", "kind_of_order_is_decided_in_this_method": false}, "notes_on_the_results": {"notes": ["Both edges belong to the majority spin.", "HSE06 with spin–orbit coupling isn't set up here for magnets. The change that the coupling makes in r²SCAN+U would leave a gap of 2.23 eV, but what it does to this partly filled shell there needn't hold in HSE06.", "The remaining notes are on the crystal's structure and ground state.", "The magnetic order is undecided, since the lowest states are too close to rank with confidence."]}, "run_times": {"this_property": ["HSE06 single point, 2 runs (8 atoms, 4×4×4 k-mesh, spin-polarised): 15 to 42 s each on 16 vCPUs.", "PBEsol+U single point, 3 runs (8 atoms, 16 k-points, spin-polarised): 3 to 5 s each on 4 vCPUs (Intel Xeon), summing to 11 s.", "PBEsol+U search for the lowest filling of the orbitals (8 atoms, 16 k-points, spin-polarised, light settings): 7 s on 4 vCPUs (Intel Xeon).", "Together these used 16 vCPU-minutes."]}}